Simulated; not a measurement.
{"formula": "KAl2Br7", "space_group": "P2_1/c", "property": "electric field gradients and quadrupole couplings", "method": {"name": "r²SCAN+rVV10", "program": "dft", "known_error": "In our tests on 74 crystals, 83 quadrupole couplings of various elements lay typically 10% from the measured ones, and within 25% four times in five, though small ones can be far off."}, "notes": ["The gradients are for atoms at rest. Vzz is the tensor's principal value of largest size. A coupling is the size of eQVzz/h, for the isotope's tabulated quadrupole moment Q (Stone, IAEA, INDC(NDS)-0833, 2021). A site's number counts its element's sites in the structure's order.", "The remaining notes are on the crystal's structure and ground state.", "The gap of a halide in r²SCAN+rVV10 is typically 25 to 35% too narrow, by our tests."], "caution": "Some of these results are doubtful; see the notes after them.", "structure": {"cell": {"a": 10.467, "b": 10.592, "c": 14.295, "beta": 123.27}, "sites": [["K", "4e", 0.1076, 0.1097, 0.3768], ["Al", "4e", 0.172, 0.7135, 0.4562], ["Al", "4e", 0.3951, 0.2083, 0.7938], ["Br", "4e", 0.0337, 0.0811, 0.1225], ["Br", "4e", 0.158, 0.6267, 0.0588], ["Br", "4e", 0.2138, 0.7114, 0.8257], ["Br", "4e", 0.2054, 0.0992, 0.7937], ["Br", "4e", 0.3764, 0.2194, 0.6276], ["Br", "4e", 0.38, 0.5769, 0.5873], ["Br", "4e", 0.4371, 0.1023, 0.3812]], "relaxed_in": "r²SCAN+rVV10", "starting_structure": "a measured one from the Crystallography Open Database"}, "values": {"sites": {"K": {"Vzz_1e21_V_per_m2": 0.9, "asymmetry": 0.99, "isotope": "39K", "quadrupole_coupling_size_MHz": 1.3, "highest_NQR_line_MHz": 0.752}, "Al1": {"Vzz_1e21_V_per_m2": 2.16, "asymmetry": 0.12, "isotope": "27Al", "quadrupole_coupling_size_MHz": 7.65, "highest_NQR_line_MHz": 2.29}, "Al2": {"Vzz_1e21_V_per_m2": 2.58, "asymmetry": 0.23, "isotope": "27Al", "quadrupole_coupling_size_MHz": 9.14, "highest_NQR_line_MHz": 2.71}, "Br1": {"Vzz_1e21_V_per_m2": 28.9, "asymmetry": 0.04, "Vzz_axis": "towards a neighbouring Al", "isotope": "79Br", "quadrupole_coupling_size_MHz": 215, "highest_NQR_line_MHz": 108}, "Br2": {"Vzz_1e21_V_per_m2": 27.9, "asymmetry": 0.1, "Vzz_axis": "towards a neighbouring Al", "isotope": "79Br", "quadrupole_coupling_size_MHz": 208, "highest_NQR_line_MHz": 104}, "Br3": {"Vzz_1e21_V_per_m2": 28.7, "asymmetry": 0.07, "Vzz_axis": "towards a neighbouring Al", "isotope": "79Br", "quadrupole_coupling_size_MHz": 214, "highest_NQR_line_MHz": 107}, "Br4": {"Vzz_1e21_V_per_m2": 28.4, "asymmetry": 0.11, "Vzz_axis": "towards a neighbouring Al", "isotope": "79Br", "quadrupole_coupling_size_MHz": 212, "highest_NQR_line_MHz": 106}, "Br5": {"Vzz_1e21_V_per_m2": 30.5, "asymmetry": 0.13, "Vzz_axis": "towards a neighbouring Al", "isotope": "79Br", "quadrupole_coupling_size_MHz": 228, "highest_NQR_line_MHz": 114}, "Br6": {"Vzz_1e21_V_per_m2": -26.5, "asymmetry": 0.79, "Vzz_axis": "at 90° to its shortest bond (to Al)", "isotope": "79Br", "quadrupole_coupling_size_MHz": 198, "highest_NQR_line_MHz": 109}, "Br7": {"Vzz_1e21_V_per_m2": 29.0, "asymmetry": 0.13, "Vzz_axis": "towards a neighbouring Al", "isotope": "79Br", "quadrupole_coupling_size_MHz": 216, "highest_NQR_line_MHz": 108}}}, "ground_state": {"method": "r²SCAN+rVV10", "program": "dft", "energy_above_hull_meV_per_atom": 11, "magnetic_order": "none"}, "notes_on_the_results": {"notes": ["By Löwdin's projections, Br1's p orbital along the axis of Vzz holds 1.62 electrons, and the two across it 1.90 each on average; Br5's p orbital along the axis of Vzz holds 1.63 electrons, and the two across it 1.91 each on average; Br7's p orbital along the axis of Vzz holds 1.62 electrons, and the two across it 1.90 each on average. These counts move charge from anions to cations, so they compare only between sites with like neighbours, and to about 0.03 electron. In our tests such counts followed large changes of a gradient, but not always those of about 10%.", "Where the asymmetry is near 1, Vzz's sign and axis say little."]}, "run_times": {"this_property": ["r²SCAN+rVV10 single point with electric field gradients (40 atoms, 36 k-points): 32 s on 16 vCPUs (AMD EPYC).", "r²SCAN+rVV10 single point (40 atoms, 36 k-points): 38 s on 16 vCPUs (AMD EPYC).", "Together these used 19 vCPU-minutes."]}}